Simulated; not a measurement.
{"formula": "Mg4Ir7As6", "space_group": "Im-3m", "property": "optical response and colour of a metal", "method": {"name": "r²SCAN", "program": "dft", "known_error": "In our tests on 21 metals, its reflectance near 633 nm missed the measured one by 4 percentage points in the median, but by 19 to 28 in copper, TiN and AuAl₂, and in an earlier test by 38 in VN."}, "notes": ["The spectrum is that of independent particles, without local fields or spin–orbit coupling. The free electrons' damping isn't calculated, but taken as 0.1 eV. The transitions between bands are smeared by 0.1 eV, and their lifetimes, which would smooth peaks and dips, are left out.", "A reflectance is a flat surface's at normal incidence, and the colour is that of its mirror reflection in daylight. They and ε are means over polarisations. The film is free-standing and has that mean ε, and the sunlight is AM1.5G. The sphere is far smaller than the wavelength, and a value for a range is a mean over photon energy. The dip is the lowest clear local minimum from 390 to 750 nm, and its place is only rough.", "The lowest plasmon is taken as the first energy at which ε₁ rises through zero with an ε₂ under 2, or under 5 if that zero is sharp. The strongest peak of energy loss can lie far higher. Over 8 eV ε₁ often grazes zero, so the plasmon can be many eV wide, and another zero could have counted. Its energy hasn't been tested against measurement."], "values": {"unscreened_plasma_energy_of_free_electrons_eV": 2.77, "lowest_plasmon_eV": 21.36, "interband_onset_eV": null, "reflectance_percent": {"450 nm": 40, "550 nm": 49, "633 nm": 50, "650 nm": 49}, "permittivity_at_633_nm": {"ε1": 13, "ε2": 22}, "dip_in_reflectance": {"wavelength_nm": 460, "reflectance_percent": 40}, "interband_ε2": {"0.5 eV": 32, "0.75 eV": 24, "1 eV": 16, "1.25 eV": 8.1, "1.5 eV": 12, "2 eV": 22, "3 eV": 13, "5 eV": 7.1}, "colour_CIELAB": {"L*": 75, "a*": -1, "b*": 8, "C*": 8}, "sunlight_absorbed_by_an_opaque_piece_percent": 53, "daylight_through_a_10_nm_film_percent": 23, "absorption_of_a_small_sphere_in_water_um2_per_um3": {"400 to 700 nm": 12, "700 to 1350 nm": 5.4}, "mean_interband_ε2_from_800_to_2500_nm": 17}, "structure": {"cell": {"a": 8.116}, "sites": [["Mg", "8c", 0.25, 0.25, 0.25], ["Ir", "2a", 0, 0, 0], ["Ir", "12d", 0.25, 0, 0.5], ["As", "12e", 0.3145, 0, 0]], "relaxed_in": "r²SCAN", "starting_structure": "a measured one from the Crystallography Open Database"}, "ground_state": {"method": "r²SCAN", "program": "dft", "energy_above_hull_meV_per_atom": 6, "magnetic_order": "none"}, "notes_on_the_results": {"notes": ["The DFT code found the electrons' ground state again for the spectrum, with its own PAW datasets, at the structure that an earlier build had relaxed. The spectrum's ε₁ includes, at each photon energy, the part from the empty bands above those that are summed, and from the atoms' cores where their datasets allow that.", "The mean ε₁ first rises through zero at 0.79 eV, but with an ε₂ of 26 that is too damped to count as a plasmon. The lowest zero that is sharp, or has little loss, is the plasmon at 21.36 eV.", "Up to 8 eV, the mean ε₂ of the transitions between bands has local peaks of 22 at 2.0 eV, 17 at 3.3 eV and 11 at 6.5 eV. It is already over 1 at 0.3 eV, the lowest energy that is looked at, so no onset is given. A clear window, in which it stays under 1 just above the plasmon, is looked for only where the plasmon lies under 5 eV.", "Between 0.5 and 5 eV, a small sphere of it in water absorbs with its most prominent peak at 4.79 eV, where its cross-section for each volume is 45 μm² per μm³ and ε is 1.9 + 7.5i. The sphere's plasmon needs ε₁ near −3.5 and a small ε₂."]}, "run_times": {"this_property": ["r²SCAN single point with independent-particle optics (17 atoms, 6×6×6 k-mesh, 116 empty bands, k·p interpolation between the k-points): 51 s on 16 vCPUs (Intel Xeon)."]}}